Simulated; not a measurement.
{"series": "CF3C(O)2CHC(CF3)O*, on the clean faces of conductors", "what_changes": "the face", "about": "These values are gathered from the members' own records, and the series may have further members that aren't given here. A pair of members is compared in the methods that have both. The methods disagree on it if two put it in opposite orders, each by more than any stated margin, and it's otherwise too close to tell if one is within that margin. Signs are counted likewise. A percentage is null where the mean size is within the margin. Agreement between methods doesn't show that they're right.", "quantities": [{"quantity": "the energy of 3 H2O(g) + 5 CH4(g) + 6 HF(g) → CF3C(O)2CHC(CF3)O* + 15.5 H2(g), in eV", "methods_and_checks": ["Plane-wave PAW DFT. rev-vdW-DF2 made the structures and vibrations, from starts that learned potentials proposed, and r²SCAN+rVV10, optB88-vdW and RPBE are single points on those structures. optB88-vdW is close kin to rev-vdW-DF2, so their agreement shows little, and RPBE has no dispersion, so it binds large fragments too weakly. A star marks what is adsorbed. Each fragment is alone in its cell on a clean face, where a film that grows is crowded and rough. Energies are electronic, with no zero-point energy unless they say so. Against 9 binding energies of H, O and small molecules on Ru, Rh and Ir, derived from measurements, the mean absolute error was 0.33 eV (29% of the mean size) in rev-vdW-DF2, 0.49 (43%) in r²SCAN+rVV10, 0.33 (29%) in optB88-vdW and 0.29 (25%) in RPBE. In rev-vdW-DF2, all of them were too strong. RPBE's error is mostly that of NH₃ and two alkanes, which it binds too weakly or not at all. In rev-vdW-DF2, 7 differences between them of over 0.2 eV (0.61 on average) were 25% off, and 100% had the right sign. So rev-vdW-DF2 missed our pass mark (0.2 eV and 25%, with differences under 50% off and 85% right in sign). Trends between faces are barely tested. No measured case had a halogen, a precursor or a large ligand, or was on Mo or a compound."], "members": [{"member": "Cu(111)", "rev-vdW-DF2": 9.95, "r²SCAN+rVV10": 9.99, "optB88-vdW": 9.46, "RPBE": 13.57}, {"member": "Ir(100)", "rev-vdW-DF2": 8.73, "r²SCAN+rVV10": 8.98, "optB88-vdW": 8.43, "RPBE": 12.64}, {"member": "Ir(111)", "rev-vdW-DF2": 9.19, "r²SCAN+rVV10": 9.47, "optB88-vdW": 8.83, "RPBE": 12.8}, {"member": "Ir(211)", "rev-vdW-DF2": 8.51, "r²SCAN+rVV10": 8.82, "optB88-vdW": 8.2, "RPBE": 12.0}, {"member": "Rh(100)", "rev-vdW-DF2": 8.78, "r²SCAN+rVV10": 8.96, "optB88-vdW": 8.41, "RPBE": 12.64}, {"member": "Rh(111)", "rev-vdW-DF2": 9.32, "r²SCAN+rVV10": 9.55, "optB88-vdW": 8.93, "RPBE": 13.12}, {"member": "Rh(211)", "rev-vdW-DF2": 8.91, "r²SCAN+rVV10": 9.02, "optB88-vdW": 8.6, "RPBE": 13.04}, {"member": "Ru(0001)", "rev-vdW-DF2": 8.21, "r²SCAN+rVV10": 8.49, "optB88-vdW": 7.87, "RPBE": 12.11}], "agreement": {"margin": 0.05, "all methods but RPBE": {"on_each_member's_sign": {"agree": 8, "disagree": 0}, "on_each_pair's_order": {"agree": 26, "disagree": 0, "too_close_to_tell": 2}}, "all methods": {"on_each_member's_sign": {"agree": 8, "disagree": 0}, "on_each_pair's_order": {"agree": 24, "disagree": 2, "too_close_to_tell": 2}}, "r²SCAN+rVV10 against rev-vdW-DF2": {"on_each_member's_sign": {"agree": 8, "disagree": 0}, "on_each_pair's_order": {"agree": 26, "disagree": 0, "too_close_to_tell": 2}, "mean_difference": 0.21, "mean_absolute_difference_as_percent_of_the_mean_size": 2.3, "mean_absolute_difference_in_changes_between_members_as_percent_of_their_mean_size": 17.2}, "optB88-vdW against rev-vdW-DF2": {"on_each_member's_sign": {"agree": 8, "disagree": 0}, "on_each_pair's_order": {"agree": 27, "disagree": 0, "too_close_to_tell": 1}, "mean_difference": -0.359, "mean_absolute_difference_as_percent_of_the_mean_size": 4.0, "mean_absolute_difference_in_changes_between_members_as_percent_of_their_mean_size": 10.9}, "RPBE against rev-vdW-DF2": {"on_each_member's_sign": {"agree": 8, "disagree": 0}, "on_each_pair's_order": {"agree": 25, "disagree": 2, "too_close_to_tell": 1}, "mean_difference": 3.79, "mean_absolute_difference_as_percent_of_the_mean_size": 42.3, "mean_absolute_difference_in_changes_between_members_as_percent_of_their_mean_size": 38.8}}}]}